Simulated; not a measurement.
{"formula": "Zr6RuTe2", "space_group": "P-62m", "property": "optical response and colour of a metal", "method": {"name": "r²SCAN", "program": "dft", "known_error": "In our tests on 21 metals, its reflectance near 633 nm missed the measured one by 4 percentage points in the median, but by 19 to 28 in copper, TiN and AuAl₂, and in an earlier test by 38 in VN."}, "notes": ["The spectrum is that of independent particles, without local fields or spin–orbit coupling. The free electrons' damping isn't calculated, but taken as 0.1 eV. The transitions between bands are smeared by 0.1 eV, and their lifetimes, which would smooth peaks and dips, are left out.", "A reflectance is a flat surface's at normal incidence, and the colour is that of its mirror reflection in daylight. They and ε are means over polarisations. The film is free-standing and has that mean ε, and the sunlight is AM1.5G. The sphere is far smaller than the wavelength, and a value for a range is a mean over photon energy.", "The lowest plasmon is taken as the first energy at which ε₁ rises through zero with an ε₂ under 2, or under 5 if that zero is sharp. The strongest peak of energy loss can lie far higher. Over 8 eV ε₁ often grazes zero, so the plasmon can be many eV wide, and another zero could have counted. Its energy hasn't been tested against measurement."], "structure": {"cell": {"a": 7.881, "c": 3.629}, "sites": [["Zr", "3f", 0.4064, 0, 0], ["Zr", "3g", 0.7531, 0, 0.5], ["Ru", "1a", 0, 0, 0], ["Te", "2d", "1/3", "2/3", 0.5]], "relaxed_in": "r²SCAN", "starting_structure": "a calculated one from the Materials Cloud three-dimensional crystals database, as copied in the data set Massive Atomic Diversity"}, "values": {"unscreened_plasma_energy_of_free_electrons_eV": 3.52, "least_unscreened_plasma_energy_over_polarisations_eV": 2.14, "polarisation_of_plasmon_and_onset": "along c", "lowest_plasmon_eV": 17.97, "interband_onset_eV": null, "reflectance_percent": {"450 nm": 51, "550 nm": 54, "633 nm": 54, "650 nm": 54}, "permittivity_at_633_nm": {"ε1": 2.3, "ε2": 23}, "interband_ε2": {"0.5 eV": 44, "0.75 eV": 41, "1 eV": 36, "1.25 eV": 35, "1.5 eV": 31, "2 eV": 23, "3 eV": 15, "5 eV": 7.5}, "colour_CIELAB": {"L*": 79, "a*": 0, "b*": 3, "C*": 3}, "sunlight_absorbed_by_an_opaque_piece_percent": 42, "daylight_through_a_10_nm_film_percent": 21, "width_of_hyperbolic_range_eV": 0.0, "absorption_of_a_small_sphere_in_water_um2_per_um3": {"400 to 700 nm": 14, "700 to 1350 nm": 4.2}, "mean_interband_ε2_from_800_to_2500_nm": 38}, "ground_state": {"method": "r²SCAN", "program": "dft", "energy_above_hull_meV_per_atom": 1, "magnetic_order": "none"}, "notes_on_the_results": {"notes": ["The free electrons' plasma energy is 3.52 eV (2.1 across c and 5.3 along c). The plasmon is given for light polarised along c, where the crystal conducts best. That polarisation's ε₁ first rises through zero at 3.06 eV, but with an ε₂ of 11 that is too damped to count as a plasmon. The lowest zero that is sharp, or has little loss, is the plasmon at 17.97 eV.", "For light polarised along c, the ε₂ of the transitions between bands is already over 1 at 0.3 eV, the lowest energy that is looked at, so no onset is given. A clear window, in which it stays under 1 just above the plasmon, is looked for only where the plasmon lies under 5 eV.", "At 633 nm, depending on the polarisation, it reflects 53% across c and 55% along c, a contrast of 2 points.", "The absorption of a small sphere of it in water has no strong, clear peak between 0.5 and 5 eV, but rises to 72 μm² per μm³ by 5 eV. The sphere's plasmon needs ε₁ near −3.5 and a small ε₂.", "From 0.3 eV, the lowest energy that is looked at, to 3.06 eV, ε₁ is negative for one polarisation and positive for another. But to count as hyperbolic it has to be larger in size than ε₂ in both, and no such range is 0.05 eV wide. Within that stretch it comes nearest at 0.52 eV, where ε is 29 + 55i across c and −63 + 48i along c."]}, "run_times": {"this_property": ["r²SCAN single point with independent-particle optics (9 atoms, 432 k-points, 91 empty bands): 85 min on 4 vCPUs (Intel Xeon)."]}}